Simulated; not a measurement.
{"formula": "K4ZnAs2", "space_group": "R-3m", "property": "Seebeck coefficient against doping and temperature", "of": {"carriers": "holes"}, "method": {"name": "Boltzmann equation at a constant relaxation time, on r²SCAN's bands with spin–orbit coupling and without rVV10", "program": "The DFT code and BoltzTraP2 26.3.1", "known_error": "In our only tests with gaps over 1 eV in r²SCAN, on three oxides and TiCoSb, whose gaps reach 2.2 eV, it fell short of all 14 measured coefficients, typically by a third. Our checks add no k-points between the lines that a note describes, so a value can occasionally be off by several times what they show, above all where many bands cross near an edge, as in a supercell."}, "notes": ["Each mass is that of one parabolic band with as many holes and the same conductivity or Seebeck coefficient. Those are of the holes alone, and count the undoped crystal's own among them.", "The values without an axis are for grains of all orientations side by side.", "While one sign of carrier conducts, the coefficient depends on how the relaxation time changes with energy, and not on its length. The second set of values has scattering in proportion to the density of states, which in doped crystals missed measurements by more, nearly always falling short, and sometimes had the wrong sign.", "Doping only moves the Fermi level in the static crystal's bands, which is crude at 10²¹ per cm³. Phonon drag and polarons are left out, and whether the crystal can be so doped or so heated isn't calculated.", "The remaining notes are on the crystal's structure and ground state.", "The gap in r²SCAN+rVV10 is typically 20 to 30% too narrow, by our tests."], "caution": "Some of these results are doubtful; see the notes after them.", "structure": {"cell": {"a": 5.69, "c": 26.706}, "sites": [["K", "6c", 0, 0, 0.2085], ["K", "6c", 0, 0, 0.3829], ["Zn", "3a", 0, 0, 0], ["As", "6c", 0, 0, 0.0854]], "relaxed_in": "r²SCAN+rVV10", "starting_structure": "a measured one from the Crystallography Open Database"}, "values": {"net_doping_per_cm3": [1e+18, 1e+19, 1e+20, 1e+21], "seebeck_coefficient_microvolt_per_K": {"300 K": [768, 569, 371, 172], "600 K": [800, 602, 403, 201], "900 K": [312, 609, 418, 215]}, "seebeck_coefficient_with_scattering_by_density_of_states_microvolt_per_K": {"300 K": [774, 576, 380, 205], "600 K": [825, 647, 449, 251], "900 K": [-720, 238, 457, 261]}, "seebeck_coefficient_by_axis_microvolt_per_K": {"a": {"300 K": [772, 574, 375, 176], "600 K": [804, 605, 406, 204], "900 K": [444, 613, 419, 216]}, "c": {"300 K": [730, 531, 332, 125], "600 K": [758, 560, 361, 156], "900 K": [-380, 553, 397, 200]}}, "conductivity_over_relaxation_time_1e18_per_ohm_m_s": {"300 K": [0.0059, 0.059, 0.58, 5.3], "600 K": [0.0043, 0.043, 0.43, 4.0], "900 K": [0.0052, 0.036, 0.36, 3.4]}, "conductivity_over_relaxation_time_by_axis_1e18_per_ohm_m_s": {"a": {"300 K": [0.0079, 0.079, 0.78, 7.2], "600 K": [0.006, 0.06, 0.59, 5.6], "900 K": [0.0066, 0.05, 0.5, 4.8]}, "c": {"300 K": [0.0018, 0.018, 0.18, 1.5], "600 K": [0.00096, 0.0095, 0.094, 0.8], "900 K": [0.0025, 0.007, 0.067, 0.6]}}, "undoped_seebeck_coefficient_microvolt_per_K": {"600 K": -862, "900 K": -584}, "undoped_seebeck_coefficient_with_scattering_by_density_of_states_microvolt_per_K": {"600 K": -908, "900 K": -590}, "undoped_seebeck_coefficient_by_axis_microvolt_per_K": {"a": {"600 K": -816, "900 K": -554}, "c": {"600 K": -941, "900 K": -637}}, "undoped_conductivity_over_relaxation_time_1e18_per_ohm_m_s": {"600 K": 0.00018, "900 K": 0.013}, "undoped_conductivity_over_relaxation_time_by_axis_1e18_per_ohm_m_s": {"a": {"600 K": 0.00018, "900 K": 0.012}, "c": {"600 K": 0.0002, "900 K": 0.014}}, "undoped_carriers_of_each_sign_per_cm3": {"600 K": 1800000000000000.0, "900 K": 1.3e+17}, "fermi_level_below_the_valence_band_top_eV": {"300 K": [-0.18, -0.12, -0.06, 0.01], "600 K": [-0.4, -0.28, -0.16, -0.03], "900 K": [-0.62, -0.45, -0.27, -0.08]}, "conductivity_mass_in_electron_masses": {"300 K": [4.8, 4.8, 4.8, 5.3], "600 K": [6.6, 6.6, 6.6, 7.0], "900 K": [7.9, 7.9, 7.9, 8.4]}, "seebeck_mass_in_electron_masses": {"300 K": [8.4, 8.4, 8.3, 7.5], "600 K": [5.4, 5.4, 5.3, 4.8], "900 K": [4.0, 4.0, 4.0, 3.6]}, "highest_power_factor_over_relaxation_time_1e10_W_per_m_K2_s": {"300 K": 16, "600 K": 16, "900 K": 16}, "doping_at_that_power_factor_per_cm3": {"300 K": 8e+20, "600 K": 1e+21, "900 K": 1e+21}, "seebeck_coefficient_at_that_power_factor_microvolt_per_K": {"300 K": 192, "600 K": 201, "900 K": 215}, "gap_of_these_bands_eV": 1.17}, "ground_state": {"method": "r²SCAN+rVV10", "program": "dft", "energy_above_hull_meV_per_atom": 0, "magnetic_order": "none"}, "notes_on_the_results": {"notes": ["The undoped crystal's own electrons and holes change the coefficient by 10 μV/K or more up to 10¹⁸ per cm³ at 900 K, and the second set's often at heavier doping and lower temperature too. Those values hang on the gap, and on giving electrons and holes the same relaxation time. r²SCAN usually makes a gap too narrow. HSE06 gives these bands a gap of 1.41 eV.", "The bands have a gap of 1.17 eV, against a gap of 1.18 eV without spin–orbit coupling.", "Within 0.3 eV of their top, the valence bands have maxima at Γ (one valley), at the zone-boundary point k = (0, 0.5, 1) (3 valleys, 0.01 eV lower) and at Γ (one valley, 0.14 eV lower). Here k is in the reciprocal axes of the conventional cell. Valleys with a barrier of under 15 meV between them count as one. Where two bands cross, the interpolation can make the crossing look like a valley.", "The sums count the calculated bands' states within 1.2 eV of the band edges, with BoltzTraP2's limit on the Fermi function's argument (fd._FD_XMAX) set to 60. For the second set, our script finds the mean squared velocity at each energy in bins of 0.005 meV, on up to eight randomly shifted k-meshes.", "BoltzTraP2 interpolated the bands from 271 k-points that symmetry leaves distinct, and misses further points near the edges by about 1 meV. The crystal's lattice planes lie up to 8.9 Å apart, so each k-point near a band edge was put on a line of 16 across the zone, at right angles to those planes. As a check, the sums were repeated with lines of half as many, and with a Fourier series that is smoother from one line to the next, each time with other random shifts. That changes the given tables of Seebeck coefficients and conductivities by 2% or less, with a coefficient's size taken as at least 86 μV/K and at most 500.", "The undoped values hang on the gap, and the coefficient above all on the assumption that electrons and holes have the same relaxation time. At 600 K they hold only for a perfect crystal, since a real one's defects can outnumber so few carriers. At 300 K so few carriers cross the gap that they aren't given.", "The highest power factor is sought among the dopings of 10¹⁷ to 10²¹ per cm³ that give the coefficient the carriers' own sign, and leave the Fermi level within 0.5 eV of the gap. At 600 and 900 K it is still rising at one of those limits."]}, "run_times": {"this_property": ["r²SCAN single point, 2 runs (7 atoms): 5 s (32 k-points) and 8 s (196 k-points) on 4 vCPUs (AMD EPYC).", "r²SCAN single point with band energies, 3 runs (7 atoms, 32 k-points): from 6 s (bands at 12 k-points) to 10 s (bands at 47 k-points) on 4 vCPUs (AMD EPYC), summing to 23 s.", "r²SCAN+SOC single point with band energies, 3 runs (7 atoms, 32 k-points): from 9 s (bands at 28 k-points) to 15 s (bands at 77 k-points) on 16 vCPUs (AMD EPYC), summing to 33 s.", "r²SCAN+SOC single point with band energies (7 atoms, 32 k-points, bands at 178 k-points): 3.4 min on 4 vCPUs (Intel Xeon).", "BoltzTraP2, band interpolation and Boltzmann transport, 3 runs (7 atoms, 6 bands): from 8 s (179 irreducible k-points) to 9 s (271 irreducible k-points) on 4 vCPUs (AMD EPYC), summing to 25 s.", "BoltzTraP2, band interpolation and search for valleys (7 atoms, 6 bands, 99 irreducible k-points): 2 s on 4 vCPUs (AMD EPYC).", "Together these used 26 vCPU-minutes."]}}